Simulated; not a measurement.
{"formula": "CuGeSe3", "space_group": "P2_1/m", "property": "electric field gradients and quadrupole couplings", "method": {"name": "r²SCAN+rVV10", "program": "dft", "known_error": "In our tests on 74 crystals, 83 quadrupole couplings of various elements lay typically 10% from the measured ones, and within 25% four times in five, though small ones can be far off."}, "notes": ["The gradients are for atoms at rest. Vzz is the tensor's principal value of largest size. A coupling is the size of eQVzz/h, for the isotope's tabulated quadrupole moment Q (Stone, IAEA, INDC(NDS)-0833, 2021). A site's number counts its element's sites in the structure's order."], "caution": "Some of these results are doubtful; see the notes after them.", "values": {"sites": {"Cu": {"Vzz_1e21_V_per_m2": 0.72, "asymmetry": 0.31, "Vzz_axis": "at 84° to its shortest bond (to Se)", "isotope": "63Cu", "quadrupole_coupling_size_MHz": 3.85, "highest_NQR_line_MHz": 1.96}, "Ge": {"Vzz_1e21_V_per_m2": -1.66, "asymmetry": 0.62, "isotope": "73Ge", "quadrupole_coupling_size_MHz": 7.87, "highest_NQR_line_MHz": 1.27}, "Se1": {"Vzz_1e21_V_per_m2": 26.9, "asymmetry": 0.76}, "Se2": {"Vzz_1e21_V_per_m2": 28.4, "asymmetry": 0.83}, "Se3": {"Vzz_1e21_V_per_m2": -44.3, "asymmetry": 0.29}}}, "structure": {"cell": {"a": 6.849, "b": 3.598, "c": 9.741, "beta": 99.57}, "sites": [["Cu", "2e", 0.1746, 0.25, 0.1748], ["Ge", "2e", 0.2994, 0.25, 0.6901], ["Se", "2e", 0.0628, 0.25, 0.8457], ["Se", "2e", 0.6014, 0.25, 0.8491], ["Se", "2e", 0.7436, 0.25, 0.4693]], "relaxed_in": "r²SCAN+rVV10", "starting_structure": "a calculated one from the Alexandria database"}, "ground_state": {"method": "r²SCAN+rVV10", "program": "dft", "energy_above_hull_meV_per_atom": 87, "magnetic_order": "none"}, "notes_on_the_results": {"notes": ["By Löwdin's projections, Cu's d orbitals hold 9.65 electrons, and dxy + dx²−y² − (dxz + dyz)/2 − dz² is −0.24, with z along the axis of Vzz. These counts move charge from anions to cations, so they compare only between sites with like neighbours, and to about 0.03 electron. A positive imbalance makes Vzz more positive, but uneven p orbitals, which aren't counted, often outweigh it.", "At Ge, Se1, Se2 and Se3, a coarser mesh of k-points may change the gradient by up to a quarter, or by 0.04 × 10²¹ V/m² where it is small.", "Where the asymmetry is near 1, Vzz's sign and axis say little.", "The remaining notes are on the crystal's structure and ground state.", "The crystal's relaxation moved far from the starting structure."]}, "run_times": {"this_property": ["r²SCAN+rVV10 single point with electric field gradients, 2 runs (10 atoms): 35 s (770 k-points) and 70 s (1,680 k-points) on 16 vCPUs (Intel Xeon).", "r²SCAN+rVV10 single point (10 atoms, 392 k-points): 27 s on 16 vCPUs (Intel Xeon).", "Together these used 35 vCPU-minutes."]}}